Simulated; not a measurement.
{"formula": "La12Cu5In", "space_group": "Immm", "property": "plasma frequency and Fermi velocity", "method": {"name": "r²SCAN", "program": "The DFT code and BoltzTraP2 26.3.1", "known_error": "In our tests on 28 metals, its plasma frequencies missed the measured ones by 13% in the median and were mostly too high, most of all in the magnets Fe and FeSn, at 1.7 and 2.6 times the measured."}, "notes": ["BoltzTraP2 interpolated the bands from 3375 irreducible k-points. The sums over the Fermi surface are at 300 K, without spin–orbit coupling. The plasma frequency is Drude's, unscreened. All electrons are taken to have one mean free path λ, which isn't calculated. Correlations that make electrons heavier are left out.", "These are the figures of the magnetic order that is given, and can change much with that order."], "caution": "The crystal's structure or ground state is in some doubt; see the notes after the results.", "values": {"plasma_frequency_eV": 1.87, "rms_fermi_velocity_1e5_m_per_s": 1.94, "resistivity_times_mean_free_path_1e-16_ohm_m2": 29.8, "lowest_plasma_frequency_eV": 1.78, "highest_plasma_frequency_eV": 1.91, "resistivity_times_mean_free_path_along_best_axis_1e-16_ohm_m2": 28.3, "resistivity_times_mean_free_path_along_worst_axis_1e-16_ohm_m2": 33.2, "spin_polarisation_of_current_percent": -2}, "structure": {"cell": {"a": 9.473, "b": 10.221, "c": 11.167}, "sites": [["La", "8l", 0, 0.1869, 0.2154], ["La", "8m", 0.307, 0, 0.3246], ["La", "8n", 0.2922, 0.1813, 0], ["Cu", "2a", 0, 0, 0], ["Cu", "4g", 0, 0.3608, 0], ["Cu", "4j", 0.5, 0, 0.1158], ["In", "2c", 0.5, 0.5, 0]], "relaxed_in": "r²SCAN", "starting_structure": "a calculated one from the Alexandria database"}, "ground_state": {"method": "r²SCAN", "program": "dft", "energy_above_hull_meV_per_atom": 29, "magnetic_order": "ferromagnetic", "kind_of_order_is_decided_in_this_method": false}, "notes_on_the_results": {"notes": ["The plasma frequency is 1.91 eV along a, 1.91 along c and 1.78 along b, with a root mean square of 1.87.", "The resistivity times λ is 28.3 × 10⁻¹⁶ Ω m² along c, 28.4 along a and 33.2 along b, with a harmonic mean of 29.8.", "The mean plasma frequency is 1.31 eV for the majority spin and 1.34 eV for the minority spin, which add in squares. In these sums the two spins have 0.52 and 0.54 states per eV and atom, with root-mean-square velocities of 1.94 and 1.95 × 10⁵ m/s. With one relaxation time, the current's spin polarisation is 2%, in favour of the minority spin.", "The remaining notes are on the crystal's structure and ground state.", "DFT often gives a metal weak moments that the real one lacks, so this one's may not be real."]}, "run_times": {"this_property": ["r²SCAN single point with band energies, 22 runs (18 atoms, 192 k-points, spin-polarised): from 95 s (bands at 74 k-points) to 13 min (bands at 320 k-points) on 16 vCPUs, summing to 2.1 h.", "BoltzTraP2, band interpolation and Boltzmann transport, 5 runs (18 atoms, 27 bands): from 5 s (30 irreducible k-points) to 13 s (1,148 irreducible k-points) on 4 vCPUs, summing to 34 s.", "BoltzTraP2, band interpolation and Boltzmann transport (18 atoms, 27 bands, 3,375 irreducible k-points): 46 s on 32 vCPUs (AMD EPYC).", "Together these used 34 vCPU-hours."]}}